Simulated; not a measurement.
{"formula": "CaLa2VO6", "space_group": "P2_1/c", "property": "magnetic ground state among collinear orders", "method": {"name": "r²SCAN+U (U = 1 eV on V)", "program": "dft", "known_error": "On oxides and halides with a U in our tests, it told rightly whether a magnet has a net moment or is an antiferromagnet in 158 of 184, missed measured ordered moments by 0.3 μB on average, and gave an order to 10 of 11 that really have none. Its competing phases and elements may have used one too. Put on one zero, their energies agreed within 0.13 meV per atom in nine of ten, but about one magnetic run in fifty ended in another state."}, "notes": ["The moments are spins alone, and a site's is that within a sphere whose radius is about 0.4 of its atom's shortest bond.", "A label such as O2 counts that element's sites, in the structure's order.", "A U can give moments to a compound with one d electron that really has none, as it does the metal SrVO₃, and VO₂, whose ions really pair."], "caution": "Some of these results are doubtful; see the notes after them.", "structure": {"cell": {"a": 5.637, "b": 5.831, "c": 9.848, "beta": 124.14}, "sites": [["Ca", "2a", 0, 0, 0], ["La", "4e", 0.2615, 0.0524, 0.7503], ["V", "2d", 0.5, 0, 0.5], ["O", "4e", 0.165, 0.0407, 0.2699], ["O", "4e", 0.2751, 0.6778, 0.0469], ["O", "4e", 0.3808, 0.2186, 0.062]], "relaxed_in": "r²SCAN+U (U = 1 eV on V)", "starting_structure": "a calculated one from the Alexandria database"}, "values": {"magnetic_order": "ferromagnetic", "kind_of_order_is_decided_in_this_method": false, "net_moment_μB_per_formula_unit": 1.0, "magnetisation_T": 0.087, "site_moments_μB": {"V": 0.79, "O2": -0.03}, "list_of_orders": [{"order": "parallel spins", "energy_meV_per_magnetic_atom": 0}, {"order": "spins opposed in all of the V–V pairs at 5.64 Å, none at 5.72 Å and none at 5.83 Å", "energy_meV_per_magnetic_atom": 0.3}, {"order": "spins opposed in all of the V–V pairs at 5.64 Å, half at 5.72 Å and none at 5.83 Å", "energy_meV_per_magnetic_atom": 0.7}, {"order": "spins opposed in none of the V–V pairs at 5.64 Å, half at 5.72 Å and none at 5.83 Å", "energy_meV_per_magnetic_atom": 0.8}]}, "ground_state": {"method": "r²SCAN+U", "program": "dft", "energy_above_hull_meV_per_atom": 25}, "notes_on_the_results": {"notes": ["By their coarse meshes of k-points, the list's energies can be several meV off.", "The lowest orders that were compared lie within 1 meV per magnetic atom of each other, so in this method the crystal would order only below about 10 K, if at all, unless other pairs of spins couple more strongly.", "The magnetic order is undecided, since the lowest states are too close to rank with confidence. One of them has opposed spins and no net moment, and the values are for another.", "This is the lowest state found from nine collinear starts. The list's distances and energies, per V, are from rougher runs with fewer k-points, on the structure relaxed from parallel spins. With the full k-points, and relaxed only where that promised a gain, the best other state lies 0.3 meV per V higher. The gap depends on the order: in r²SCAN+U and on the same k-points, another state, with opposed spins and no net moment, has a gap that is 0.20 eV wider. The list leaves out further states, from +0.9 up.", "The electrons with a U may settle in several states, and this is the lowest that a search found in this cell."]}}